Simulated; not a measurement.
{"formula": "Ta2V11", "space_group": "R-3m", "property": "Bader charges", "method": {"name": "r²SCAN, with Bader's analysis of the density", "program": "our DFT code", "known_error": "In our tests on over 100 crystals, our DFT code's and VASP's mean charges of an element differed by 0.01 e in the median, and by about 0.3 e at most, in perchlorates, where our DFT code's match a calculation with all the electrons."}, "notes": ["Sites are numbered by element in the order of the structure's list, and are given only where an element's atoms differ by 0.05 e or more.", "A Bader charge is not an oxidation state: in a salt it's usually smaller, and in an alloy it also counts how the atoms share the space.", "Our own script averages the atoms' charges, and gives any maximum of the density on a bond between two like atoms of a non-metal or metalloid to those atoms.", "Electrons between the atoms, as in an electride, count as an atom's unless the density has a maximum there.", "The values leave out spin–orbit coupling.", "The remaining notes are on the crystal's structure and ground state.", "r²SCAN can give a metal moments that are too large, or that the real one lacks, and can choose the wrong order."], "values": {"mean_charges_e": {"Ta": 0.23, "V": -0.04}, "charges_of_unlike_sites_e": {"V1": -0.07, "V2": 0.25, "V3": 0.12, "V4": -0.19}, "mean_basin_volumes_Å3": {"Ta": 17.5, "V": 14.0}}, "structure": {"cell": {"a": 4.932, "c": 26.867}, "sites": [["Ta", "6c", 0, 0, 0.352], ["V", "3a", 0, 0, 0], ["V", "6c", 0, 0, 0.1674], ["V", "6c", 0, 0, 0.457], ["V", "18h", 0.1655, 0.8345, 0.7446]], "relaxed_in": "r²SCAN", "starting_structure": "a calculated one from the Open Quantum Materials Database"}, "ground_state": {"method": "r²SCAN", "program": "our DFT code", "energy_above_hull_meV_per_atom": 63, "magnetic_order": "ferrimagnetic"}, "run_times": {"this_property": ["Our DFT code, r²SCAN single point with Bader charges (13 atoms, 500 k-points, spin-polarised): 47 s on 16 vCPUs (AMD EPYC)."]}}